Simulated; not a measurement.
{"formula": "Na3MgMn2O6", "space_group": "P1", "property": "effective masses", "method": {"name": "r²SCAN+U without spin–orbit coupling or phonons, as the bare bands' conductivity masses, averaged over each edge's carriers at 300 K", "program": "The DFT code and BoltzTraP2 26.3.1"}, "notes": ["A carrier's mass is the harmonic mean over directions.", "The distance to the next band is the least at one k-point, among the states within 0.1 eV of the edge.", "The moments are held in their order, which a real crystal may have lost at 300 K. Another order, even of nearly the same energy, can halve or double a heavy mass.", "Values are capped at 50 mₑ. A heavier mass is only rough, and the interpolation's noise can make it far too light.", "These masses can depend strongly on the U, and with the same U two codes differed by a quarter in one of our tests. Real carriers in such a crystal may hop as small polarons, which are left out.", "The remaining notes are on the crystal's structure and ground state.", "In our tests on oxides, the gap in r²SCAN with a U missed measured ones by 0.5 eV on average, and was about as often too wide as too narrow.", "r²SCAN+U can choose the wrong magnetic order, or give one to a crystal that really has none."], "caution": "Some of these results are doubtful; see the notes after them.", "structure": {"cell": {"a": 5.139, "b": 5.145, "c": 5.557, "alpha": 72.52, "beta": 80.84, "gamma": 61.85}, "sites": [["Na", "1a", 0, 0, 0], ["Na", "1a", 0.3287, 0.3361, -0.0006], ["Na", "1a", 0.6676, 0.6698, 0.992], ["Mg", "1a", 0.9978, 0.5015, 0.4976], ["Mn", "1a", 0.3354, 0.8394, 0.4971], ["Mn", "1a", 0.669, 0.1745, 0.4967], ["O", "1a", 0.3526, 0.0903, 0.6939], ["O", "1a", 0.3565, 0.5578, 0.3074], ["O", "1a", 0.6513, 0.9216, 0.3022], ["O", "1a", 0.6746, 0.4008, 0.7063], ["O", "1a", 0.9681, 0.2506, 0.2865], ["O", "1a", 0.9918, 0.7971, 0.6859]], "relaxed_in": "r²SCAN+U (U = 1.7 eV on Mn)", "starting_structure": "a guess, made by putting other elements into another crystal's structure, and relaxing or resizing it with learned potentials"}, "values": {"electron_mass_mₑ": 4.4, "electron_masses_by_direction_mₑ": {"at 15° from [1−10]": 2.5, "at 15° from [10−1]": 3.9, "at 3° from [111]": "over 50"}, "electron_density_of_states_mass_mₑ": 4.7, "effective_density_of_conduction_states_at_300_K_per_cm3": 2.5e+20, "distance_to_the_next_conduction_band_of_its_spin_eV": 0.45, "hole_mass_mₑ": 15, "hole_masses_by_direction_mₑ": {"at 21° from the normal to the ac plane": 8.5, "at 23° from [10−1]": 17, "at 15° from [111]": 47}, "hole_density_of_states_mass_mₑ": 11, "effective_density_of_valence_states_at_300_K_per_cm3": 8.9e+20, "distance_to_the_next_valence_band_of_its_spin_eV": 1.48}, "ground_state": {"method": "r²SCAN+U", "program": "dft", "energy_above_hull_meV_per_atom": 0, "magnetic_order": "antiferromagnetic"}, "notes_on_the_results": {"notes": ["Electrons: 2.47 mₑ at 15° from [1−10], 3.94 at 15° from [10−1] and 53 at 3° from [111], with a harmonic mean of 4.43. Their density-of-states mass, with all bands and valleys, is 4.66 mₑ. At the edge's own wavevector, the next band of its spin lies 0.59 eV higher. Among the states within 0.1 eV of the edge, that vertical distance falls to about 0.45 eV.", "The gap of these bands, 1.14 eV, is well under HSE06's, 2.47, but HSE06 can overstate the gaps of such compounds, so either may be the nearer.", "The magnetic cell is twice as large as the crystal's primitive cell. That folds the bands, so the next band can be the same one, brought from another wavevector."], "on_the_method": {"known_error": "We have no test on magnets or on bands as narrow as its electrons' and holes', whose masses depend strongly on the functional and the U, and whose real carriers often hop as small polarons."}}, "run_times": {"this_property": ["r²SCAN+U single point with band energies, 4 runs (24 atoms, 168 k-points, spin-polarised): from 56 s (bands at 114 k-points) to 3.5 min (bands at 300 k-points) on 16 vCPUs (Intel Xeon), summing to 9.9 min.", "BoltzTraP2, band interpolation and Boltzmann transport (24 atoms, 6 bands, 374 irreducible k-points): 5 s on 4 vCPUs (AMD EPYC).", "Together these used 2.7 vCPU-hours."]}}